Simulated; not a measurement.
{"formula": "Mg3ReH7", "space_group": "P6_3/mmc", "property": "pair of antisites", "of": {"defect": "Mg and Re on each other's sites", "charge": 0}, "method": {"name": "r²SCAN supercell, relaxed in a fixed cell", "program": "dft", "known_error": "It wasn't checked against measurement; in our tests larger cells changed it by up to 0.52 eV, and may change it by more where the two atoms aren't neighbours or leave their sites."}, "notes": ["Two nearby atoms of unlike elements, from among Mg and Re, were exchanged in a supercell of 88 atoms that repeats every 9.6 Å, and all atoms were relaxed in the fixed cell.", "Only the neutral defect was calculated, though in a crystal with a gap a charged one may cost less.", "An element's sites are numbered in the order in which the structure lists them.", "The values leave out spin–orbit coupling.", "The remaining notes are on the crystal's structure and ground state.", "The gap in r²SCAN is typically 20 to 30% too narrow, by our tests."], "caution": "Some of these results are doubtful; see the notes after them.", "values": {"energy_to_exchange_two_nearby_atoms_eV": 5.16}, "structure": {"cell": {"a": 4.822, "c": 10.553}, "sites": [["Mg", "2b", 0, 0, 0.25], ["Mg", "4f", "1/3", "2/3", 0.0686], ["Re", "2a", 0, 0, 0], ["H", "2c", "1/3", "2/3", 0.25], ["H", "12k", 0.1685, 0.337, 0.5981]], "relaxed_in": "r²SCAN", "starting_structure": "a calculated one from the Materials Project"}, "ground_state": {"method": "r²SCAN", "program": "dft", "energy_above_hull_meV_per_atom": 0, "magnetic_order": "none"}, "notes_on_the_results": {"notes": ["Another defect let the crystal relax to a form that is 2 meV per atom lower, so the crystal is unstable at 0 K.", "The cheapest pair is Mg2–Re (2.88 Å), whose exchange takes 5.16 eV.", "The mean distance to the atoms that were nearest to each site goes from 1.91 to 1.83 Å with Re on Mg2's site (1 H) and from 1.75 to 2.06 Å with Mg on Re's site (6 H, which end at 1.79 to 2.47 Å). Those atoms are each site's nearest before the swap, and needn't be so afterwards. The distances that shorten by 0.4 Å or more, to under 3.6 Å, are 2 H–Re from 2.43 to 1.72 Å, 1 H–Re from 2.23 to 1.75 Å, 1 Mg–Re from 3.38 to 2.82 Å, 2 H–Mg from 2.43 to 1.88 Å, 4 H–Mg from 2.78 to 2.00 Å, 2 H–Mg from 2.43 to 1.99 Å and 32 more, which may include new bonds. In all, 3 Mg and 6 H move by 0.6 to 0.8 Å.", "The crystal's gap in r²SCAN is 3.01 eV, and the swap leaves 4.0 electrons in it, about 0.4 eV above the valence band, and 2.0 electrons in it, about 0.8 eV above the valence band.", "The swap is set against the supercell relaxed without it, which lies 0.04 eV under the undistorted crystal. A learned potential (PET-OMat) finds the crystal itself ready to distort, as DFT does, so DFT started from the undistorted crystal. Other minima weren't looked for, and one may be lower. Also relaxed: Mg1–Re (2.64 Å), 0.36 eV higher."]}, "run_times": {"this_property": ["The learned potential PET-OMat, relaxations of a supercell with an antisite pair (88 atoms, 2 defect positions): 67 s on 16 vCPUs (AMD EPYC).", "r²SCAN relaxation in a fixed cell, 3 runs (88 atoms, 2×2×2 k-mesh): from 16 s (9 steps) to 29 s (12 steps) on 16 vCPUs (AMD EPYC), summing to 66 s.", "r²SCAN single point, 6 runs (88 atoms): from 12 s (2×2×2 k-mesh, spin-polarised) to 22 s (3×3×3 k-mesh) on 16 vCPUs (AMD EPYC), summing to 1.8 min.", "r²SCAN single point, 2 runs (22 atoms): 6 s (32 k-points) and 7 s (108 k-points) on 4 vCPUs (AMD EPYC).", "Together these used 64 vCPU-minutes.", "Its runs, timed or not, include those on the perfect crystal."]}}